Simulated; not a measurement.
{"formula": "ThHg3", "space_group": "P6_3/mmc", "property": "electric field gradients and quadrupole couplings", "method": {"name": "r²SCAN", "program": "dft", "known_error": "These runs use's own PAW data, which differ from the ground state's."}, "notes": ["The gradients are for atoms at rest. Vzz is the tensor's principal value of largest size. A coupling is the size of eQVzz/h, for the isotope's tabulated quadrupole moment Q (Stone, IAEA, INDC(NDS)-0833, 2021).", "Spin–orbit coupling is left out, which can move the gradients at and beside Th and Hg. In our tests it moved some heavy elements' by next to nothing, and Bi's in Bi₂Se₃ by over half.", "We haven't compared a gradient at Th and Hg with measurement, so the known error doesn't cover it."], "caution": "Some of these results are doubtful; see the notes after them.", "structure": {"cell": {"a": 6.798, "c": 4.972}, "sites": [["Th", "2c", "1/3", "2/3", 0.25], ["Hg", "6h", 0.8386, 0.6772, 0.25]], "relaxed_in": "r²SCAN", "starting_structure": "a measured one from the Crystallography Open Database"}, "values": {"sites": {"Th": {"Vzz_1e21_V_per_m2": 9.21, "asymmetry": 0.0, "isotope": "229Th", "quadrupole_coupling_size_MHz": 693, "highest_NQR_line_MHz": 208}, "Hg": {"Vzz_1e21_V_per_m2": 17.5, "asymmetry": 0.91, "Vzz_axis": "at right angles to c", "isotope": "201Hg", "quadrupole_coupling_size_MHz": 163, "highest_NQR_line_MHz": 92.4}}}, "ground_state": {"method": "r²SCAN", "program": "dft", "energy_above_hull_meV_per_atom": 0, "magnetic_order": "none"}, "notes_on_the_results": {"notes": ["At Th, a coarser mesh of k-points may change the gradient by up to a quarter, or by 0.04 × 10²¹ V/m² where it is small.", "Where the asymmetry is near 1, Vzz's sign and axis say little."]}, "run_times": {"this_property": ["r²SCAN single point with electric field gradients (8 atoms, 2,448 k-points): 2.8 min on 4 vCPUs (Intel Xeon).", "r²SCAN single point with electric field gradients on a coarser k-mesh as a check (8 atoms, 1,300 k-points): 36 s on 4 vCPUs (Intel Xeon).", "Together these used 14 vCPU-minutes."]}}